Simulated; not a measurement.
{"material": "A free film of zinc blende (F-43m) GaN with (110) faces, 10 layers of cations thick, at its crystal's own lattice, bare", "series": ["A free film of a compound in the phase zinc blende (F-43m) with (110) faces, 10 layers of cations thick, at its crystal's own lattice, bare. What changes is the compound.", "A free film of GaN, about 1.5 nm thick, at its crystal's own lattice, bare. What changes is the phase and its face.", "A free film of zinc blende (F-43m) GaN with (110) faces, at its crystal's own lattice, bare. What changes is the thickness."], "method": "Plane-wave PAW DFT in VASP 6.6.1, with static nuclei and a 600 eV cutoff, on a neutral periodic film of Ga10N10 with 14 Å of vacuum and a dipole correction. It was cut from the crystal's r²SCAN+rVV10 structure (indexed on a cell of 4.501, 4.501 and 4.501 Å at 90.0°, 90.0° and 90.0°), with a face of 3.183 × 4.501 Å at 90.0°. Energies are on a 5×2 k-mesh that is shifted off Γ. Levels are on a 6×4 one with Γ, which can miss a band's edge, and so are HSE06's energies, as differences from r²SCAN+rVV10's. One-shot HSE06 is HSE06's energy and levels on r²SCAN+rVV10's orbitals, without self-consistency. There is no vibrational energy, substrate or electrode. The learned potential PET-MAD, with an electrostatic term of ours, relaxed 134 arrangements of a face on 1 cut between the layers of cations, with the inside held, and then 10 whole films. With its steps, r²SCAN+rVV10 relaxed 1 structure. No larger cell was searched, and no other phase unless the film fell into it. Every atom was free, with no symmetry. The other functionals' values are single points on that structure and on its crystal's. Quantum ESPRESSO's are from its version 7.5, on PseudoDojo's norm-conserving files at 90 Ry. By our own marks, a film keeps its phase if at most a twentieth of its middle layers' bonds break, as few are new, and as vectors they lie within 0.35 Å of the crystal's on average. A bond that moves by over 1.2 Å counts as broken.", "known_errors": ["r²SCAN+rVV10's bare surface energies, as means over Wulff shapes, against 17 measured on oxides, nearly all by calorimetry on powders: 28% off on average (our mark is 25%), and 7 are too large in size; the changes between them are 79% off (mark 50%), and 37 of 49 go the right way. This missed our marks. The measurements disagree too: monoclinic ZrO2 has 3.45 J/m² by its heat of solution (Radha et al., 2009), and 1.93 by that of adsorbing water (Drazin and Castro, 2015).", "r²SCAN+rVV10's shifts of the outer atoms, against 18 from diffraction on TiO2, Al2O3, MgO and ZnO: 64% off on average (our mark is 40%), and 12 are too large in size; 16 of 18 have the right sign. This missed our marks.", "The crystals' ionisation energies in HSE06, one-shot or self-consistent, against 9 from photoemission on oxides and GaN: 7% off on average (our mark is 10%), and 3 are too large in size; the changes between them are 71% off (mark 50%), and 24 of 27 go the right way. This missed our marks.", "A search with twice the effort, from another seed, found a lower form, by over 0.02 J/m², in 0 of 40 bare films that keep their phase. The largest gain was 0.00 J/m², or 0% of their mean surface energy.", "The records give the forms so found, but a film with no such start may have missed as much.", "In PBEsol, Quantum ESPRESSO's energies for each area differ from VASP's by 1.1% on average, in 82 of our bare films.", "On average over the 22 of our bare GaN films that had both, one-shot HSE06 differs from self-consistent HSE06 by 0.2% in the energy for each area, +0.15 eV (+2.4%) in the ionisation energy and -0.00 eV (-0.1%) in the gap."], "thickness_at_the_crystal's_density_nm": 1.59, "r²SCAN+rVV10_phase": "Of the 24 bonds that its middle has as cut, it has broken 0, and it has made 0 new. As vectors they lie 0.01 Å from the crystal's. The coordination there is 4.0. So it keeps its phase.", "energies": {"about": "The film's energy over that of its crystal, for the area of its two faces, so it's their mean.", "surface_energy_J_per_m2": {"r²SCAN+rVV10": 2.259, "r²SCAN": 2.029, "PBEsol": 1.938, "LDA": 2.122, "one-shot HSE06": 1.937, "PBEsol in Quantum ESPRESSO": 1.944, "spread_as_percent_of_the_main_value": 14}, "the_compound's_usual_phase": "wurtzite (P6₃mc)", "the_film's_energy_over_that_phase's_crystal_meV_per_cation": {"r²SCAN+rVV10": 417.4, "r²SCAN": 376.6, "PBEsol": 358.3, "LDA": 390.9, "one-shot HSE06": 364.3}, "its_own_crystal's_part_of_that_meV_per_cation": {"r²SCAN+rVV10": 13.6, "r²SCAN": 13.8, "PBEsol": 11.9, "LDA": 11.4, "one-shot HSE06": 17.9}}, "r²SCAN+rVV10_stress": {"about": "The film's stress beyond its crystal's, as the mean of its two faces. It's positive where a face would shrink, and x is along the cell's first axis.", "surface_stress_N_per_m": {"xx": -1.0, "yy": -0.07, "xy": 0.01}}, "levels_eV": {"the_top's_vacuum_over_the_bottom's": {"r²SCAN+rVV10": 0.0, "r²SCAN": 0.0, "PBEsol": 0.0, "LDA": 0.0}, "about_the_edges": "Against the vacuum beside each face. The film's own edges are its last filled and first empty levels, wherever in the film they lie. The crystal's edges are those of the bulk, placed by the mean potential at the middle layers' cations, so they leave out surface states and confinement.", "the_film's_own_edges": {"r²SCAN+rVV10": {"top": {"ionisation_energy": 5.99, "electron_affinity": 4.08}, "bottom": {"ionisation_energy": 5.99, "electron_affinity": 4.08}, "gap": 1.91}, "one-shot HSE06": {"top": {"ionisation_energy": 6.56, "electron_affinity": 3.78}, "bottom": {"ionisation_energy": 6.56, "electron_affinity": 3.78}, "gap": 2.78}}, "the_crystal's_edges": {"r²SCAN+rVV10": {"top": {"ionisation_energy": 6.13, "electron_affinity": 4.03}, "bottom": {"ionisation_energy": 6.13, "electron_affinity": 4.03}, "gap": 2.1}, "one-shot HSE06": {"top": {"ionisation_energy": 6.68, "electron_affinity": 3.72}, "bottom": {"ionisation_energy": 6.68, "electron_affinity": 3.71}, "gap": 2.96}}}, "r²SCAN+rVV10_structure": {"about": "Coordinations are Hoppe's effective ones, with their weighted bond lengths. An anion's charge is Bader's, with its hydrogens'. A face's anions are those down to 1.2 Å under its outer layer of cations.", "space_group_within_0.05_A": "Pmn2_1", "its_cut_leaves_two_like_faces": true, "the_crystal": {"coordination": 4.0, "bond_A": 1.949, "bader_charge_e": 1.61, "anions": ["1 N on 4 cations at 1.95 Å, -1.61 e"]}, "layers_of_cations_from_the_top": {"coordination": [3.0, 4.0, 4.0, 4.0, 4.0, 4.0, 4.0, 4.0, 4.0, 3.0], "bond_A": [1.868, 1.949, 1.954, 1.948, 1.948, 1.948, 1.948, 1.954, 1.949, 1.868], "bader_charge_e": [1.52, 1.6, 1.6, 1.61, 1.61, 1.61, 1.61, 1.6, 1.6, 1.52]}, "spacings_between_them_A": [1.34, 1.654, 1.571, 1.597, 1.587, 1.597, 1.571, 1.654, 1.341], "their_changes_from_the_crystal's_percent": [-15.8, 4.0, -1.3, 0.4, -0.3, 0.4, -1.3, 3.9, -15.8], "each_face's_anions_and_any_foreign_ones_inside": {"top": ["1 N on 3 cations at 1.88 Å, -1.52 e"], "bottom": ["1 N on 3 cations at 1.88 Å, -1.52 e"]}, "cell_A": [[3.183, 0.0, 0.0], [0.0, 4.501, 0.0], [0.0, 0.0, 28.4]], "fractional_positions": {"N": "0.9994 0.2509 0.7530; 0.4994 0.7523 0.6963; 0.9995 0.2482 0.6402; 0.4995 0.7499 0.5839; 0.9995 0.2494 0.5280; 0.4995 0.7495 0.4720; 0.9995 0.2499 0.4161; 0.4996 0.7483 0.3598; 0.9996 0.2523 0.3037; 0.4996 0.7509 0.2470", "Ga": "0.4994 0.4519 0.7449; 0.9995 0.9974 0.6977; 0.4995 0.4985 0.6395; 0.9995 0.0001 0.5842; 0.4995 0.4992 0.5279; 0.9995 0.9992 0.4721; 0.4996 0.5001 0.4158; 0.9996 0.9985 0.3605; 0.4996 0.4975 0.3023; 0.9996 0.9520 0.2551"}}, "run_times": ["a search of the faces with the learned potential PET-MAD, 2 runs (20 atoms): 64 to 106 s each on 16 vCPUs (AMD EPYC, Intel Xeon).", "a film's PBEsol single point in Quantum ESPRESSO (20 atoms): 205 s on 16 vCPUs (AMD EPYC).", "a crystal's PBEsol single point in Quantum ESPRESSO (2 atoms): 15 s on 8 vCPUs (Intel Xeon)."]}